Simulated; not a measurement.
{"formula": "Sr3Ni4Zn2", "space_group": "C2/m", "property": "Bader charges", "method": {"name": "r²SCAN, with Bader's analysis of the density", "program": "our DFT code", "known_error": "In our tests on over 100 crystals, our DFT code's and VASP's mean charges of an element differed by 0.01 e in the median, and by about 0.3 e at most, in perchlorates, where our DFT code's match a calculation with all the electrons."}, "notes": ["Sites are numbered by element in the order of the structure's list, and are given only where an element's atoms differ by 0.05 e or more.", "A Bader charge is not an oxidation state: in a salt it's usually smaller, and in an alloy it also counts how the atoms share the space.", "Our own script averages the atoms' charges, and gives any maximum of the density on a bond between two like atoms of a non-metal or metalloid to those atoms.", "Electrons between the atoms, as in an electride, count as an atom's unless the density has a maximum there."], "structure": {"cell": {"a": 10.774, "b": 4.201, "c": 8.376, "beta": 103}, "sites": [["Sr", "2a", 0, 0, 0], ["Sr", "4i", 0.3783, 0, 0.6197], ["Ni", "4i", 0.0932, 0, 0.6477], ["Ni", "4i", 0.2467, 0, 0.9176], ["Zn", "4i", 0.3225, 0, 0.2152]], "relaxed_in": "r²SCAN", "starting_structure": "a calculated one from the Alexandria database"}, "values": {"mean_charges_e": {"Sr": 1.24, "Ni": -0.77, "Zn": -0.33}, "charges_of_unlike_sites_e": {"Sr1": 1.29, "Sr2": 1.22, "Ni1": -0.92, "Ni2": -0.62}, "mean_basin_volumes_Å3": {"Sr": 20.5, "Ni": 20.6, "Zn": 20.3}}, "ground_state": {"method": "r²SCAN", "program": "our DFT code", "energy_above_hull_meV_per_atom": 33, "magnetic_order": "none"}, "run_times": {"this_property": ["Our DFT code, r²SCAN single point with Bader charges (9 atoms, 480 k-points): 16 s on 16 vCPUs (AMD EPYC)."]}}